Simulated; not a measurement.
{"material": "amorphous W₆₃N₂₉Au₈", "family": "amorphous metals", "design": {"base": "W", "second": "Au", "second_percent": 8, "third": "N", "third_percent": 29, "fourth": null, "fourth_percent": 0}, "nominal_atomic_percent": {"Au": 8.0, "N": 29.0, "W": 63.0}, "method": "One cell of this glass, which learned potentials quenched from the melt and DFT then relaxed. One cell's values scatter about the glass's. Where there is nitrogen, springs keep its atoms from pairing while a cell is hot, so a real melt might lose that nitrogen as gas. So fast a quench leaves more disorder than a real glass has, and the composition may really crystallise or unmix. VASP then calculated the cells in r²SCAN at one k-point, without spin. A cell counts as relaxed if no force is over 0.15 eV/Å. A learned potential proposes how the ions follow a strain, and directions in which it slides are pinned. That can leave one cell's modulus a fifth too high. The moduli are Voigt's averages, an upper bound. Neighbours are counted within the mean of their solid-angle shells (but within 0.4 Å of the sum of their covalent radii for a pair with N), and their means are over the atoms. The mean bond length averages each kind of bond's median. The formation energy is from the elements' crystals and molecules, whose runs had their own cutoff and k-meshes, with no correction.", "check_against_measurements": {"summary": "Against measurements on amorphous metals, this method's mean error, and its root-mean-square error in a change, were: density 3% high and 9% (31 cases); Young's modulus 9% low and 17% (58 cases, and 2 with no value). Over amorphous materials of all sorts, they were 1% high and 2% for 50 bond lengths, and 1% high and 13% for 53 coordination numbers. No formation energy or thermal conductivity was compared. Magnetisations were compared almost only for alloys rich in Fe, Co and Ni. The spins start parallel, so a dilute alloy can keep a moment here and really be no ferromagnet, as Co₄₅Y₅₅ did, with 0.12 T.", "properties": {"density": {"bar": "missed, with an error in a change of 9%, against a bar of 5.5% and 80% for predicting no change", "least_change_taken_as_resolved": "10%"}, "Young's modulus": {"bar": "missed, with an error in a change of 17% (20% among films), against a bar of 11% and 81% for predicting no change", "least_change_taken_as_resolved": "22%"}}}, "caution": "Some of these results are doubtful; see the notes after them.", "atoms_in_the_cell": {"Au": 8, "N": 28, "W": 61}, "density_g_per_cm3": 16.2, "mean_coordination": 9.691, "mean_bond_length_angstrom": 2.684, "formation_energy_ev_per_atom": 0.168, "failures": ["It gave no elastic constants. The learned potential, which proposes the ions' moves, kept sliding into other minima."], "structure_from_the_learned_potential": {"cubic_cell_side_angstrom": 11.069, "positions_angstrom": {"Au": [[10.724, 5.622, 7.265], [10.638, 0.673, 5.481], [1.586, 10.486, 6.734], [6.614, 2.474, 2.199], [8.831, 9.691, 4.724], [9.421, 0.332, 2.734], [2.406, 7.35, 2.771], [8.469, 4.525, 8.742]], "N": [[0.851, 2.205, 2.672], [0.314, 5.829, 10.941], [2.359, 1.874, 8.535], [4.433, 8.121, 9.044], [5.454, 2.092, 8.315], [3.343, 3.456, 2.7], [8.344, 6.61, 5.646], [4.343, 2.278, 5.276], [9.141, 10.214, 0.105], [4.864, 5.141, 4.276], [1.915, 3.271, 5.932], [0.999, 3.459, 0.34], [3.58, 4.671, 7.699], [9.838, 3.902, 1.937], [2.961, 0.473, 3.427], [5.282, 8.22, 6.538], [0.528, 5.756, 3.114], [2.503, 5.887, 5.331], [10.376, 8.476, 8.365], [2.019, 7.669, 8.188], [5.91, 7.079, 10.87], [2.653, 8.906, 10.986], [7.554, 8.759, 9.904], [4.442, 10.52, 5.449], [3.355, 0.809, 0.564], [9.767, 4.68, 4.479], [1.344, 11.017, 9.992], [4.735, 10.561, 8.162]], "W": [[6.297, 9.064, 8.276], [4.064, 9.904, 10.002], [7.307, 2.504, 7.35], [3.748, 4.262, 5.781], [1.033, 0.114, 2.91], [6.658, 6.261, 4.189], [10.301, 2.797, 3.808], [8.153, 0.014, 6.954], [4.034, 7.432, 0.491], [5.024, 8.288, 2.866], [6.218, 9.158, 0.38], [10.907, 4.061, 9.807], [5.353, 0.795, 6.618], [8.031, 8.091, 2.737], [8.96, 8.259, 0.351], [6.752, 6.851, 6.837], [6.951, 6.287, 1.378], [6.827, 10.608, 2.603], [1.077, 7.678, 0.247], [9.11, 10.003, 9.122], [1.579, 3.641, 7.926], [4.928, 0.706, 3.898], [3.411, 6.248, 8.836], [0.407, 9.109, 4.78], [4.253, 7.018, 5.191], [4.082, 2.983, 0.851], [5.338, 0.614, 0.648], [1.583, 7.349, 6.23], [0.73, 4.703, 4.963], [4.355, 5.268, 2.293], [3.523, 8.823, 7.407], [10.066, 2.813, 7.037], [10.582, 2.185, 0.94], [7.905, 1.494, 4.705], [5.75, 4.716, 7.774], [1.474, 4.18, 2.306], [9.107, 1.849, 9.309], [0.406, 1.017, 8.485], [3.884, 3.155, 9.092], [8.234, 4.429, 3.133], [3.01, 10.072, 1.625], [2.339, 2.42, 4.18], [10.974, 8.675, 2.324], [0.976, 9.201, 9.175], [5.275, 5.105, 10.683], [11.028, 10.69, 0.353], [10.119, 6.848, 9.607], [7.353, 6.752, 9.488], [2.329, 5.026, 10.832], [9.128, 8.157, 6.913], [1.979, 1.865, 10.563], [6.147, 9.432, 5.12], [6.421, 2.825, 10.179], [3.028, 9.582, 4.361], [8.404, 4.056, 0.426], [9.953, 6.79, 4.357], [8.152, 0.785, 0.376], [10.06, 6.049, 1.581], [6.142, 3.435, 4.904], [8.292, 4.513, 5.897], [6.45, 0.431, 9.216]]}}, "structure_relaxed_by_dft": {"cubic_cell_side_angstrom": 11.055, "positions_angstrom": {"Au": [[10.696, 5.555, 7.28], [10.524, 0.448, 5.789], [1.705, 10.459, 6.692], [6.399, 2.55, 2.09], [8.87, 9.651, 4.76], [9.466, 0.231, 2.701], [2.343, 7.32, 2.783], [8.533, 4.507, 8.729]], "N": [[0.675, 2.335, 2.782], [0.313, 5.904, 10.965], [2.415, 1.809, 8.494], [4.384, 7.967, 9.056], [5.45, 2.088, 8.255], [3.208, 3.68, 2.788], [8.336, 6.489, 5.563], [4.322, 2.366, 5.236], [9.06, 10.329, 11.018], [5.034, 5.17, 4.236], [1.936, 3.223, 5.969], [0.983, 3.365, 0.385], [3.705, 4.433, 7.707], [9.868, 4.21, 1.669], [2.947, 0.357, 3.589], [5.305, 8.156, 6.485], [0.576, 5.767, 3.155], [2.566, 5.788, 5.216], [10.397, 8.534, 8.251], [1.932, 7.55, 8.16], [6.003, 7.09, 10.842], [2.742, 8.926, 0.129], [7.575, 8.79, 9.817], [4.496, 10.436, 5.431], [2.889, 1.122, 1.156], [9.808, 4.551, 4.4], [1.42, 10.968, 10.002], [4.637, 10.447, 8.1]], "W": [[6.237, 9.031, 8.234], [4.033, 9.89, 9.94], [7.313, 2.495, 7.35], [3.746, 4.258, 5.763], [1.193, 0.348, 2.627], [6.824, 6.236, 4.081], [10.274, 2.577, 4.218], [7.854, 11.037, 6.875], [4.127, 7.422, 0.423], [5.092, 8.236, 2.82], [6.203, 9.265, 0.287], [10.996, 4.024, 9.805], [5.326, 0.721, 6.655], [8.052, 8.293, 2.664], [9.006, 8.37, 0.26], [6.754, 6.776, 6.804], [7.044, 6.368, 1.355], [6.635, 10.655, 2.485], [1.046, 7.816, 0.248], [9.166, 10.004, 9.017], [1.598, 3.558, 7.935], [4.918, 0.791, 3.991], [3.396, 6.13, 8.773], [0.412, 8.939, 4.817], [4.316, 6.938, 5.148], [3.91, 3.145, 0.941], [4.87, 0.753, 0.505], [1.601, 7.181, 6.173], [0.75, 4.662, 4.987], [4.404, 5.406, 2.312], [3.463, 8.627, 7.385], [10.093, 2.76, 7.074], [10.399, 2.347, 1.098], [7.814, 1.436, 4.605], [5.805, 4.701, 7.805], [1.372, 4.219, 2.291], [9.141, 1.842, 9.392], [0.457, 0.979, 8.509], [3.906, 3.068, 9.265], [8.315, 4.216, 3.069], [3.328, 10.061, 1.725], [2.314, 2.462, 4.18], [11.021, 8.889, 2.319], [0.967, 9.166, 9.124], [5.389, 5.073, 10.707], [10.945, 10.754, 0.236], [10.136, 6.876, 9.563], [7.417, 6.784, 9.402], [2.323, 5.142, 10.841], [9.118, 8.003, 6.89], [1.951, 1.831, 10.554], [6.202, 9.366, 5.077], [6.453, 2.76, 10.145], [3.104, 9.477, 4.398], [8.287, 4.141, 0.379], [9.959, 6.76, 4.314], [7.954, 0.822, 0.424], [10.041, 6.226, 1.566], [6.162, 3.422, 4.888], [8.362, 4.431, 5.864], [6.395, 0.404, 9.233]]}}, "notes_on_the_results": {"known_limit": "This method's moduli of metallic glasses are probably too high for r²SCAN, because DFT's stresses are taken along the ions' moves that a learned potential proposes. "}, "run_times": ["melt and quench on the learned potential PET-MAD-S 1.6 (with VASP's single points, to correct its pressure), 6 runs (97 to 103 atoms): 6,913 to 8,893 s each on 4 vCPUs (AMD EPYC).", "r²SCAN relaxation in VASP, 6 runs (97 to 103 atoms): 2,265 to 11,681 s each on 16 vCPUs (AMD EPYC).", "r²SCAN elastic constants in VASP, 4 runs (97 to 103 atoms): 2,437 to 3,856 s each on 16 vCPUs (AMD EPYC).", "r²SCAN elastic constants in VASP, with no result: 655 s on 16 vCPUs (AMD EPYC)."]}